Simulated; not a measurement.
{"formula": "C12H23Al2NO", "space_group": "P-1", "property": "orbital make-up of the electronic states", "method": {"name": "r²SCAN+rVV10, with Löwdin's projections of the states", "program": "our DFT code", "known_error": "In our tests on 61 crystals, our DFT code and VASP agreed within 0.05 eV on a centre and 1 point on a share nine times in ten, but another choice of orbitals often changes a share by 10 to 60% of itself, and typically moves a centre by 0.1 eV, or by 0.3 for an early metal's d and 0.7 for a metal's p."}, "notes": ["Our DFT code projects the states on free atoms' orbitals, made orthogonal by Löwdin's method, and our own script averages over energy, so counts and shares are approximate.", "A shell's centre is the mean energy of the middle 80% of its filled states, over all its element's atoms, and its marks are the means around their 10% and 90% points. Its count includes its share of the bonds, so a formally empty shell has one too.", "Energies are from the valence-band top, and states are counted down to −12 eV. A shell may have gaps between its marks, so its centre is a mean and needn't be a level. Weight in a distant band can pull a mark far out, and the centre too.", "The shares of the highest filled and the lowest empty state are means over any states that are degenerate with them. Those within 0.3 eV can differ, since a flatter band nearby can outweigh that state.", "The rest of the states lies in shells that aren't named, such as most elements' outer s, or in no orbital, as between the atoms.", "The remaining notes are on the crystal's structure and ground state.", "In a crystal of molecules, the gap in r²SCAN+rVV10 was typically 35 to 45% narrower than by G₀W₀ in our tests."], "caution": "Some of these results are doubtful; see the notes after them.", "structure": {"cell": {"a": 7.2, "b": 9.988, "c": 10.264, "alpha": 103.51, "beta": 96.16, "gamma": 97.33}, "sites": [["N", "2i", 0.0787, 0.4221, 0.3971], ["H", "2i", 0.0651, 0.2276, 0.5386], ["H", "2i", 0.0498, 0.5112, 0.1315], ["H", "2i", 0.1039, 0.4703, 0.3218], ["H", "2i", 0.131, 0.0891, 0.8965], ["H", "2i", 0.1338, 0.1755, 0.7658], ["H", "2i", 0.1598, -0.0067, 0.4691], ["H", "2i", 0.2365, 0.2656, 0.9312], ["H", "2i", 0.1837, 0.7129, 0.8431], ["H", "2i", 0.219, 0.4097, 0.7451], ["H", "2i", 0.2308, 0.3209, 0.1766], ["H", "2i", 0.2106, 0.8934, 0.9112], ["H", "2i", 0.2691, 0.5936, 0.2318], ["H", "2i", 0.2519, 0.7522, 0.437], ["H", "2i", 0.2983, 0.8213, 0.6139], ["H", "2i", 0.2597, 0.5193, 0.058], ["H", "2i", 0.3256, 0.0875, 0.1087], ["H", "2i", 0.4047, 0.5507, 0.779], ["H", "2i", 0.4043, 0.4025, 0.6466], ["H", "2i", 0.3939, 0.7989, 0.9465], ["H", "2i", 0.4346, 0.0468, 0.7919], ["H", "2i", 0.4609, 0.7292, 0.5299], ["H", "2i", 0.4553, 0.0768, 0.6277], ["H", "2i", 0.4914, 0.2205, 0.774], ["Al", "2i", 0.1303, 0.7554, 0.092], ["Al", "2i", 0.1854, 0.561, 0.5698], ["C", "2i", 0.1164, 0.1888, 0.8727], ["C", "2i", 0.1215, 0.1972, 0.4443], ["C", "2i", 0.1392, 0.2897, 0.3613], ["C", "2i", 0.1747, 0.0663, 0.4063], ["C", "2i", 0.1835, 0.5782, 0.133], ["C", "2i", 0.2157, 0.2496, 0.2413], ["C", "2i", 0.2462, 0.0287, 0.2855], ["C", "2i", 0.2401, 0.796, 0.9343], ["C", "2i", 0.2691, 0.1191, 0.2028], ["C", "2i", 0.3134, 0.472, 0.6972], ["C", "2i", 0.3095, 0.7314, 0.532], ["C", "2i", 0.4927, 0.8878, 0.2643], ["O", "2i", 0.2913, 0.8933, 0.245]], "relaxed_in": "r²SCAN+rVV10", "starting_structure": "a measured one from the Crystallography Open Database"}, "values": {"filled_shells": {"N 2p": {"electrons_per_atom": 4.2, "centre_eV": -4.87, "lower_mark_eV": -8.1, "upper_mark_eV": -1.1}, "H 1s": {"electrons_per_atom": 0.8, "centre_eV": -5.7, "lower_mark_eV": -11.4, "upper_mark_eV": -2.9}, "Al 3p": {"electrons_per_atom": 1.1, "centre_eV": -3.63, "lower_mark_eV": -11.3, "upper_mark_eV": -0.2}, "C 2p": {"electrons_per_atom": 3.2, "centre_eV": -3.72, "lower_mark_eV": -7.8, "upper_mark_eV": -0.5}, "O 2p": {"electrons_per_atom": 4.2, "centre_eV": -5.49, "lower_mark_eV": -8.9, "upper_mark_eV": -2.1}}, "shares_within_0.3_eV_of_the_valence_band_top_percent": {"C 2p": 71, "Al 3p": 9, "N 2p": 9, "H 1s": 4, "O 2p": 2, "the rest": 4}, "shares_within_0.3_eV_of_the_conduction_band_bottom_percent": {"C 2p": 89, "H 1s": 2, "Al 3p": 1, "the rest": 8}, "shares_of_the_highest_filled_state_percent": {"C 2p": 69, "N 2p": 20, "Al 3p": 5, "H 1s": 2, "O 2p": 1, "the rest": 2}, "shares_of_the_lowest_empty_state_percent": {"C 2p": 89, "H 1s": 2, "Al 3p": 1, "the rest": 8}}, "ground_state": {"method": "r²SCAN+rVV10", "program": "our DFT code", "energy_above_hull_meV_per_atom": 229, "magnetic_order": "none"}, "notes_on_the_results": {"notes": ["What a shell has below the lowest energy that is counted, as in the 2s bands of N, O and F, is left out, so its count can be short. That limit may run through a band here, so the marks and centres of H 1s and Al 3p may depend on it.", "The remaining notes are on the crystal's structure and ground state.", "Its volume ends 7% smaller than in the measured structure from which it began. The calculation leaves out thermal and zero-point expansion."]}, "run_times": {"this_property": ["Our DFT code, r²SCAN+rVV10 single point with density of states (78 atoms, 36 k-points, 288-point k-mesh for the density of states): 3.3 min on 16 vCPUs (AMD EPYC)."]}}